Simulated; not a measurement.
{"formula": "SrMnGe", "space_group": "P4/nmm", "property": "magnetic ordering temperature, exchange couplings and magnons", "method": {"name": "r²SCAN linear response, with a classical Monte Carlo", "program": "The DFT code and UppASD 6.0.2"}, "notes": ["The spins are turned slightly, with all the electrons free to relax, and the energy is mapped on E = −Σ J e·e over pairs of unit vectors, so a positive J favours parallel spins.", "The magnons are from linear spin-wave theory without anisotropy.", "The Curie–Weiss temperature is much rougher than an ordering temperature, and can have the wrong sign where couplings compete.", "A coupling's neighbours are the number of such pairs that an atom of its first site has, on average.", "With the same couplings, quantum spins S would have mean-field and Curie–Weiss temperatures (S + 1)/S times as large as these classical ones.", "The remaining notes are on the crystal's structure and ground state.", "r²SCAN can choose the wrong magnetic order, or give one to a crystal that really has none."], "caution": "Some of these results are doubtful; see the notes after them.", "structure": {"origin_choice": 2, "cell": {"a": 4.398, "c": 7.476}, "sites": [["Sr", "2c", 0.25, 0.25, 0.3294], ["Mn", "2a", 0.75, 0.25, 0], ["Ge", "2c", 0.25, 0.25, 0.7983]], "relaxed_in": "r²SCAN", "starting_structure": "a calculated one from the Materials Project"}, "values": {"neel_temperature_K": 277, "mean_field_temperature_K": 731, "curie_weiss_temperature_K": -1370, "model_keeps_the_order": true, "magnon_bandwidth_meV": 84, "fastest_magnon_speed_km_per_s": 24, "slowest_magnon_speed_km_per_s": 13, "mean_spins_with_what_they_induce_μB": {"Mn": 4.56}, "chief_couplings": [{"pair": "Mn–Mn", "distance_Å": 3.11, "neighbours": 4, "spins": "opposed", "J_meV": -68.3}, {"pair": "Mn–Mn", "distance_Å": 4.4, "neighbours": 4, "spins": "parallel", "J_meV": -20.9}, {"pair": "Mn–Mn", "distance_Å": 6.95, "neighbours": 8, "spins": "opposed", "J_meV": 0.9}, {"pair": "Mn–Mn", "distance_Å": 9.72, "neighbours": 8, "spins": "opposed", "J_meV": -0.9}]}, "measured": ["The measured magnetic order is antiferromagnetic (quoted by Guin et al., Advanced Materials, 2021).", "A real order can be non-collinear, or repeat over a longer distance than any of the few arrangements that are calculated."], "ground_state": {"method": "r²SCAN", "program": "dft", "energy_above_hull_meV_per_atom": 0, "magnetic_order": "antiferromagnetic"}, "notes_on_the_results": {"notes": ["In this calculation it is an insulator, with a gap of 0.11 eV. That is judged on a k-mesh, between whose points so narrow a gap may close.", "All of one atom's couplings add up to: Mn +189 meV. In such a sum each counts as positive where it favours this order. The model fades them out between 7 and 14 Å, and each sum is of the faded ones, though the chief couplings are given whole. In the model, parallel spins lie 272 meV per spin above this order, with the structure held.", "In the model this order is stable against every small turn, so no spiral, canting or other order lies lower.", "Couplings that oppose this order cancel 33% of those that favour it. The Monte Carlo's figure is sensitive to errors in that share.", "The response is on a k-mesh of 128 points, with a smearing of 0.05 eV. The DFT code warned that this smearing is too wide for a gap on that mesh, so the couplings may be far from those at 0 K. The DFT code warned that this mesh is coarse for partly filled bands, so the couplings may be far off.", "For Cr, Mn, Fe and Ni, r²SCAN's couplings are usually too strong (judging by Alaei et al., arXiv:2504.15764). Classical spins order too low, which partly hides that in the temperature.", "The remaining notes are on the crystal's structure and ground state.", "Calculated moments can open a gap as narrow as this crystal's in one that is really a metal, as r²SCAN's do in TaSe₂, though a real gap may also be wider."]}, "run_times": {"this_property": ["r²SCAN single point (12 atoms, 50 k-points, spin-polarised, light settings): 10 s on 4 vCPUs (AMD EPYC).", "r²SCAN single point with exchange couplings (12 atoms, 128 k-points, spin-polarised): 2.5 min on 16 vCPUs (Intel Xeon).", "UppASD, classical Heisenberg Monte Carlo temperature scan with the model's ground state and spin waves (4 spins and 316 couplings per cell, supercells of some thousands of spins): 3.8 min on 2 vCPUs (AMD EPYC).", "Together these used 48 vCPU-minutes."]}}